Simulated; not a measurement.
{"formula": "BiSb2Te4", "space_group": "R-3m", "property": "orbital make-up of the electronic states", "method": {"name": "r²SCAN+rVV10, with Löwdin's projections of the states", "program": "our DFT code", "known_error": "In our tests on 61 crystals, our DFT code and VASP agreed within 0.05 eV on a centre and 1 point on a share nine times in ten, but another choice of orbitals often changes a share by 10 to 60% of itself, and typically moves a centre by 0.1 eV, or by 0.3 for an early metal's d and 0.7 for a metal's p."}, "notes": ["Our DFT code projects the states on free atoms' orbitals, made orthogonal by Löwdin's method, and our own script averages over energy, so counts and shares are approximate.", "A shell's centre is the mean energy of the middle 80% of its filled states, over all its element's atoms, and its marks are the means around their 10% and 90% points. Its count includes its share of the bonds, so a formally empty shell has one too.", "Energies are from the Fermi level, and states are counted down to −17 eV. A shell may have gaps between its marks, so its centre is a mean and needn't be a level. Weight in a distant band can pull a mark far out, and the centre too.", "Densities of states are of both spins, and are converged to about 5%, except beside narrow peaks and in dips. Those at the Fermi level are averaged over about 0.1 eV, so beside a steep edge they take in its tail.", "The rest of the states lies in shells that aren't named, such as most elements' outer s, or in no orbital, as between the atoms.", "These states are calculated without spin–orbit coupling, which would split Bi 6p, Sb 5p and Te 5p."], "structure": {"cell": {"a": 4.507, "c": 39.151}, "sites": [["Bi", "3a", 0, 0, 0], ["Sb", "6c", 0, 0, 0.4283], ["Te", "6c", 0, 0, 0.134], ["Te", "6c", 0, 0, 0.2875]], "relaxed_in": "r²SCAN+rVV10", "starting_structure": "a calculated one from the Alexandria database"}, "values": {"filled_shells": {"Bi 6s": {"electrons_per_atom": 2.0, "centre_eV": -11.5, "lower_mark_eV": -13.6, "upper_mark_eV": -5.8}, "Bi 6p": {"electrons_per_atom": 2.8, "centre_eV": -3.97, "lower_mark_eV": null, "upper_mark_eV": -1.0}, "Sb 5s": {"electrons_per_atom": 1.9, "centre_eV": -9.5, "lower_mark_eV": -12.8, "upper_mark_eV": -3.2}, "Sb 5p": {"electrons_per_atom": 2.9, "centre_eV": -4.11, "lower_mark_eV": null, "upper_mark_eV": -1.4}, "Te 5s": {"electrons_per_atom": 1.9, "centre_eV": -11.82, "lower_mark_eV": -13.3, "upper_mark_eV": -7.5}, "Te 5p": {"electrons_per_atom": 4.2, "centre_eV": -3.39, "lower_mark_eV": -6.5, "upper_mark_eV": -1.5}}, "states_at_the_fermi_level_per_eV_per_atom": 0.49, "mean_states_per_eV_per_atom_in_ranges_from_the_fermi_level": {"−1.5 to 0 eV": 0.3, "−0.3 to 0 eV": 0.34, "0 to 0.3 eV": 0.54, "0 to 1.5 eV": 0.67}, "shares_at_the_fermi_level_percent": {"Sb 5p": 37, "Te 5p": 26, "Bi 6p": 25, "Te 5s": 6, "Sb 5s": 2, "the rest": 4}, "states_at_the_fermi_level_per_eV_per_atom_of_its_element": {"Bi 6s": 0.003, "Bi 6p": 0.88, "Sb 5s": 0.027, "Sb 5p": 0.64, "Te 5s": 0.055, "Te 5p": 0.22}}, "ground_state": {"method": "r²SCAN+rVV10", "program": "our DFT code", "energy_above_hull_meV_per_atom": 78, "magnetic_order": "none"}, "notes_on_the_results": {"notes": ["Part of Bi 6p lies far down, among the s bands, which pull its lower mark down to −9.3 eV, so that isn't given as a value.", "Part of Sb 5p lies far down, among the s bands, which pull its lower mark down to −9.2 eV, so that isn't given as a value.", "Within 1.5 eV of the Fermi level the density of states, per eV and atom and averaged over about 0.1 eV, is highest (0.85) at +0.60 eV. Within 1.5 eV of the Fermi level it is lowest (0.003) at −0.75 eV."]}, "run_times": {"this_property": ["Our DFT code, r²SCAN+rVV10 single point with density of states (7 atoms, 9×9×9 k-mesh, 17×17×17 k-mesh for the density of states): 37 s on 16 vCPUs (AMD EPYC)."]}}